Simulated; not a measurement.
{"step": "CH2CH* → CH2C* + H*", "face": "Ir(211)", "about": "Part of a network of reactions for the thermal atomic layer deposition of Ir on itself. The slab was cut from the crystal at rev-vdW-DF2's lattice (a = 3.859 Å), and is 8.5 Å thick, with its lowest 50% of atoms held. It has (111) terraces three atoms wide, between (100) steps. In rev-vdW-DF2's tests of this slab with Cl, CO and an adatom, a finer k-mesh than the energies' moved an energy of adsorption by up to 0.008 eV (0.4%), a wider cell (where the site was the same) by 0.009 eV (0.5%), and more held layers by 0.02 eV (1.2%), where the percentages are of those energies' mean size.", "method": "Plane-wave PAW DFT in our DFT code. rev-vdW-DF2 made the structures and vibrations, from starts that learned potentials proposed, and r²SCAN+rVV10, optB88-vdW and RPBE are single points on those structures. optB88-vdW is close kin to rev-vdW-DF2, so their agreement shows little, and RPBE has no dispersion, so it binds large fragments too weakly. A star marks what is adsorbed. Each fragment is alone in its cell on a clean face, where a film that grows is crowded and rough. Energies are electronic, with no zero-point energy unless they say so. The slab is Ir72, with its lowest 36 atoms held, in a cell of 1.09 nm² by 25 Å, with a dipole correction. Its k-mesh is 2×2 shifted for structures and 3×3 shifted for energies, which are extrapolated from a Gaussian smearing of 0.2 eV. Each energy had a search for lower electronic states. rev-vdW-DF2's also tested for a magnet, and the other methods have spin only where it found one. Wavenumbers are with the slab held still, so by the reduced mass the stretch of a bond to one of its atoms is too low, by up to about half where that atom is much the lighter. Reactants and products are each at their lowest found, and apart, from runs that aren't among those timed here. Atoms count as bonded within 1.22 times the sum of their covalent radii plus 0.1 Å, and hollows of different stacking aren't told apart.", "search": "The learned potential PET-MAD began 18 scans and 40 guesses with the bonds half made, and refined the lowest, which it also tried at 24 other places. Another learned potential climbed from 32 copies of the lowest tops. DFT tried 4 of the lowest paths, and a lower one may exist. Moves between sites and conformers are taken to be faster than the step. One calculator jumped between all these structures, which is the likely cause of any warning on its trajectory's energy.", "known_errors": ["Against 15 barriers of small molecules on Ru, Rh, Ir and NiAl, derived from measurements (three are those of functionals that match molecular beams, one of them RPBE), the mean absolute error was 0.41 eV (46% of the mean size) in rev-vdW-DF2, 0.50 (55%) in r²SCAN+rVV10, 0.35 (39%) in optB88-vdW and 0.16 (18%) in RPBE. On average rev-vdW-DF2 put the 7 from the gas 0.56 eV (77%) too low, the 5 splittings on the surface 0.29 eV (31%) too low and the 3 recombinations 0.28 eV (22%) too high. In rev-vdW-DF2, 29 differences between them of over 0.2 eV (0.87 on average) were 58% off, and 86% had the right sign. So rev-vdW-DF2 missed our pass mark (0.2 eV and 25%, with differences under 50% off and 85% right in sign). RPBE met it. Trends between faces are barely tested. No measured case had a halogen, a precursor or a large ligand, or was on Mo or a silicide.", "A random 162 steps were searched again on PET-MAD alone, about three times as hard and from another seed. In rev-vdW-DF2 its top was over 0.1 eV lower (about 14% of a typical barrier) in 24, and that much higher in 11. Only 10 of the lower ones were converged saddles that lead to the products, and those were at most 0.5 eV lower.", "As a test of the program alone, VASP made r²SCAN+rVV10 single points on the same structures for 1099 steps of smaller fragments without spin. Its barriers differed from our DFT code's by a mean 0.004 eV (0.6% of their mean size), and by at most 0.03."], "outcome": "The top is a saddle that was converged on DFT's forces, with a negative curvature along its mode. DFT relaxations from its two sides gave the structures before and after it. Those could stop at 0.05 eV/Å, so either may be a shelf and no true minimum.", "top_above_the_reactants_eV": {"rev-vdW-DF2": 0.55, "r²SCAN+rVV10": 0.52, "optB88-vdW": 0.65, "RPBE": 0.7, "range": "0.18 eV, 30% of their mean size (0.13 eV without RPBE)"}, "reaction_energy_eV": {"rev-vdW-DF2": -0.17, "r²SCAN+rVV10": -0.26, "optB88-vdW": -0.08, "RPBE": -0.07, "range": "0.19 eV, 131% of their mean size (0.18 eV without RPBE)", "signs": "agree"}, "rates": {"about": "By transition-state theory, at kT/h over the highest in free energy of the top and the two sides, with no tunnelling, diffusion or count of equivalent paths. Where two fragments meet, a constant is per site, and is to be multiplied by both coverages. The adsorbate's atoms vibrate harmonically on a rigid slab, with imaginary modes and those under 50 cm⁻¹ raised to that, which understates the entropy of what is loosely bound.", "°C": [200, 300, 400], "forward": {"rev-vdW-DF2_zero_point_change_to_the_top_eV": -0.13, "rev-vdW-DF2_prefactor_over_the_top_at_300_°C_per_s": "4.2e+12", "log10_rate_constant_per_s": {"rev-vdW-DF2": [8.1, 9.0, 9.6], "r²SCAN+rVV10": [8.5, 9.2, 9.8], "optB88-vdW": [7.1, 8.1, 8.8], "RPBE": [6.5, 7.6, 8.4], "range": [2.0, 1.6, 1.4], "range_without_RPBE": [1.4, 1.1, 1.0]}}, "backward": {"rev-vdW-DF2_zero_point_change_to_the_top_eV": -0.01, "rev-vdW-DF2_prefactor_over_the_top_at_300_°C_per_s": "7.6e+12", "log10_rate_constant_per_s": {"rev-vdW-DF2": [5.3, 6.7, 7.6], "r²SCAN+rVV10": [4.6, 6.1, 7.1], "optB88-vdW": [5.3, 6.6, 7.6], "RPBE": [4.7, 6.1, 7.2], "range": [0.7, 0.6, 0.5], "range_without_RPBE": [0.7, 0.6, 0.5]}}}, "in_rev-vdW-DF2": {"apart": {"CH2CH*": "C to 2 Ir; C to 1 Ir", "CH2C*": "C to 3 Ir; C to 1 Ir", "H*": "H to 2 Ir"}, "along_the_path": {"before": {"eV_against_the_top_on_the_structures_mesh": -0.16, "parting_C1–H2_Å": 1.11, "bonded": "C to 2 Ir; C to 1 Ir"}, "top": {"eV_against_the_top_on_the_structures_mesh": 0.0, "parting_C1–H2_Å": 1.36, "bonded": "C to 3 Ir; H to 1 Ir; C to 1 Ir"}, "after": {"eV_against_the_top_on_the_structures_mesh": -0.7, "parting_C1–H2_Å": 3.08, "bonded": "C to 3 Ir; H to 2 Ir; C to 1 Ir"}}, "at_the_top": {"bonds_to_the_slab_Å": {"C1–Ir(s)": [2.0, 2.05, 2.26], "H2–Ir(s)": [1.74], "C3–Ir(s)": [2.21]}, "own_bonds_Å": {"C1–H2": 1.36, "C1–C3": 1.44, "C3–H4": 1.09, "C3–H5": 1.09}, "bader_charge_e": -0.28, "bader_charges_e": {"C1": -0.35, "H2": 0.02, "C3": -0.08, "H4": 0.07, "H5": 0.06}, "work_function_eV": {"clean": 5.53, "with_it": 5.24}, "d_band_centre_of_the_bonded_atoms_when_clean_eV": -2.03, "largest_move_of_a_slab_atom_Å": 0.12, "wavenumbers_cm-1": "451i 209 236 388 469 536 692 738 924 1003 1187 1410 1756 3006 3095", "structure_Å": "C1 0.00 0.00 1.17; H2 1.23 -0.10 1.74; C3 -0.89 -1.06 1.56; H4 -1.89 -0.80 1.90; H5 -0.47 -1.97 2.00; Ir(s) -0.82 -1.06 -0.64; Ir(s) -0.50 1.60 0.08; Ir(s) 1.72 -0.22 0.07"}}, "run_times": ["a search for a fragment's poses with the learned potential PET-MAD (77 atoms): 294 s on 16 vCPUs (Intel Xeon).", "a search for a step's saddles with the learned potential PET-MAD (77 atoms): 439 s on 16 vCPUs (AMD EPYC).", "rev-vdW-DF2 search for a saddle and its ends in our DFT code, with the learned potential PET-MAD choosing the steps, 2 runs (77 atoms): 584 to 950 s each on 16 vCPUs (AMD EPYC, Intel Xeon).", "rev-vdW-DF2 relaxation of a slab in our DFT code (72 atoms): 37 s on 16 vCPUs (AMD EPYC).", "rev-vdW-DF2 single point on a slab in our DFT code, with a search for lower electronic states, 3 runs (72 to 77 atoms): 23 to 560 s each on 16 vCPUs (AMD EPYC, Intel Xeon).", "r²SCAN+rVV10 single point on a slab in our DFT code, with a search for lower electronic states, 2 runs (72 to 77 atoms): 120 to 309 s each on 16 vCPUs (AMD EPYC, Intel Xeon).", "optB88-vdW single point on a slab in our DFT code, with a search for lower electronic states, 2 runs (72 to 77 atoms): 48 to 60 s each on 16 vCPUs (AMD EPYC).", "RPBE single point on a slab in our DFT code, with a search for lower electronic states, 2 runs (72 to 77 atoms): 37 to 70 s each on 16 vCPUs (AMD EPYC, Intel Xeon).", "searches for saddles and their ends with a learned potential, and not DFT (77 atoms): 24 s on one shared H100.", "rev-vdW-DF2 force constants of an adsorbate by finite differences in our DFT code (77 atoms): 714 s on 16 vCPUs (Intel Xeon)."]}